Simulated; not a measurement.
{"formula": "CuBO2", "space_group": "I-42d", "property": "point defect", "of": {"defect": "F on O's site"}, "method": {"name": "HSE06 supercell at one k-point, with the atoms held where r²SCAN left them after a search in PBEsol, and corrected for its size", "program": "VASP 6.6.1, with our DFT code for the band gap and the permittivities, and pydefect 0.10.1 for the correction"}, "notes": ["Charges from +1 to −1 were calculated, in a supercell of 104 atoms whose images lie 9.7 Å apart. There, at one mean-value k-point, away from Γ, VASP relaxed eleven defect structures with PBEsol, and then, with r²SCAN, the best at each charge that the defect held. A relaxation stops, often at its first step in the second functional, once it is predicted to gain under 4 meV more in the first or 8 meV in the second, and that gain is counted. One that runs out of steps may have up to 50 meV left. The size correction (after Kumagai and Oba) uses a static permittivity of 9.9 to 11.2 by axis.", "Only the nearest neighbours are listed, so longer bonds may be left out.", "The remaining notes are on the crystal's structure and ground state.", "r²SCAN binds monovalent Cu in oxides too weakly against divalent Cu and the metal, by about 0.1 eV for each Cu atom in our test against measurement. So it makes Cu₂O unstable against CuO and Cu, though the real one is stable.", "r²SCAN puts Cu's and Ag's filled d levels too high, so such a compound's gap is typically 0.8 to 1.5 eV too narrow, and can close."], "caution": "Some of these results are doubtful; see the notes after them.", "structure": {"cell": {"a": 4.326, "c": 6.856}, "sites": [["Cu", "4a", 0, 0, 0], ["B", "4b", 0, 0, 0.5], ["O", "8d", 0.3694, 0.25, 0.125]], "relaxed_in": "r²SCAN", "starting_structure": "a guess, made by putting other elements into a known structure and scaling its cell"}, "values": {"host_band_gap_eV": 2.9, "stable_charges": [1, -1], "further_charges_may_be_stable": true, "transition_levels": [{"charges": "+1/-1", "above_valence_band_eV": 2.38, "below_conduction_band_eV": 0.53}]}, "ground_state": {"method": "r²SCAN", "program": "our DFT code", "energy_above_hull_meV_per_atom": 232, "magnetic_order": "none"}, "notes_on_the_results": {"notes": ["VASP then ran HSE06 on three of the defect's structures and on the perfect cell, with the atoms held. Those are the states that were stable in r²SCAN or might become so, and the hybrid hasn't tested any other charge. The valence-band top is the perfect cell's highest level, moved by r²SCAN's step from its k-point to the true top, and the gap of 2.9 eV is HSE06's by our DFT code.", "As the Fermi level rises through the gap, the defect's charge goes from +1 to −1. (+1/−1) lies 2.38 eV above the valence-band top and 0.53 eV below the conduction-band bottom. It takes more than one electron at once, but there the charge 0 lies 0.07 eV higher, so near that a negative U isn't shown.", "Counting from the valence-band top, the study from r²SCAN's energies, in the same gap, has (+1/0) at 2.36 eV; (0/−1) at 2.40 eV.", "At a charge of +1, it has 1 B at 1.47 Å and 2 Cu at 2.22 to 2.26 Å, where O had 2 B at 1.49 Å and 2 Cu at 2.11 Å (of which 1 B is now 2.32 Å away), and lies 0.3 Å off the site. At a charge of −1, it has 1 B at 1.42 Å and 2 Cu at 2.16 to 2.22 Å, where O had 2 B at 1.49 Å and 2 Cu at 2.11 Å (of which 1 B is now 2.68 Å away), and lies 0.4 Å off the site, and one B atom has moved 0.9 Å away from the defect's site.", "HSE06 often makes so wide a gap too narrow, by a few tenths of an eV or, in the widest, by over 2 eV, so levels may lie further from one edge or both than is given, and one just inside the true gap may be missed."], "on_the_method": {"known_error": "Twenty donors' levels were 0.13 eV from measured ones on average, but the eight deeper than 0.1 eV were 0.3 off and the worst 1.2."}}, "run_times": {"this_property": ["Our DFT code, r²SCAN single point (8 atoms, 128 k-points): 5 s on 4 vCPUs (AMD EPYC).", "Our DFT code, HSE06 single point with band energies (8 atoms, 245 k-points, bands at 1 k-point): 13 min on 16 vCPUs (AMD EPYC).", "Our DFT code, r²SCAN single point with band energies (8 atoms, 7×7×7 k-mesh, bands at 4 k-points): 8 s on 4 vCPUs (AMD EPYC).", "Our DFT code, r²SCAN DFPT Γ-point phonons, permittivity and Born charges with their ground state (8 atoms, 7×7×7 k-mesh, further k-points of its own for the field's response): 22 s on 16 vCPUs (AMD EPYC).", "pydefect, finite-size charge corrections, 11 runs: 2 to 3 s each on 4 vCPUs, summing to 23 s.", "Its runs, timed or not, include those on the perfect crystal, and the semilocal search for the defect's structures."]}}